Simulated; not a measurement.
{"formula": "BaLaMnSe3", "space_group": "Cmcm", "property": "magnetocrystalline anisotropy and orbital moments", "method": {"name": "r²SCAN with spin–orbit coupling, in the projected form, by second variation, summed by tetrahedra", "program": "dft", "known_error": "On 20 ferromagnetic metals in our tests, given their measured structures and orders, it had the measured easy direction for 16 and the anisotropy constant within a factor of two for 10, but another order can reverse its sign. r²SCAN has no unique form for spins that can tilt. On 60 random magnets with small cells, in the DFT code but with smearing, older PAW data and coarser k-meshes, the spin–orbit part in its multicollinear form, which we trust less, differed from the projected form's by a median of 21%, and had the other sign for 6. In the projected form, second variation came within 10% of self-consistent runs for 56 of the 58 of those that had both."}, "notes": ["These values belong to the calculated collinear order, which may well not be the real one, and another order would have others.", "The anisotropy field is 2K/M, the magnetic hardness is √(K/μ₀M²), and the bound on the energy product is for a coercivity as large as that field.", "The anisotropy is for 0 K, and includes the dipolar energy. We haven't tested the orbital moments against measurements.", "The remaining notes are on the crystal's structure and ground state.", "Without a U, r²SCAN+rVV10 can turn an insulating sulfide or selenide with moments into a metal, as r²SCAN did GaV₄S₈ in our tests, though most such metals had no gap in HSE06 either.", "r²SCAN+rVV10 can give a metal moments that are too large, or that the real one lacks, and can choose the wrong order."], "caution": "Some of these results are doubtful; see the notes after them.", "structure": {"cell": {"a": 4.288, "b": 14.13, "c": 11.225}, "sites": [["Ba", "4c", 0, 0.2576, 0.25], ["La", "4a", 0, 0, 0], ["Mn", "4c", 0, 0.533, 0.25], ["Se", "4c", 0, 0.9307, 0.25], ["Se", "8f", 0, 0.3587, 0.5735]], "relaxed_in": "r²SCAN+rVV10", "starting_structure": "a calculated one from the Open Quantum Materials Database"}, "values": {"anisotropy_constant_MJ_per_m3": 0.023, "anisotropy_energy_meV_per_magnetic_atom": 0.024, "easy_axis": "a", "hard_axis": "c", "direction_is_clear_of_the_k_point_error": true, "anisotropy_field_T": 0.21, "magnetic_hardness_parameter": 0.61, "bound_on_the_energy_product_kJ_per_m3": 15, "spin_magnetisation_T": 0.28, "orbital_moments_μB": {"spins along a": {"La": -0.009, "Mn": 0.032}, "spins along b": {"La": -0.02, "Mn": 0.037}}}, "ground_state": {"method": "r²SCAN+rVV10", "program": "dft", "energy_above_hull_meV_per_atom": 105, "magnetic_order": "ferromagnetic", "kind_of_order_is_decided_in_this_method": false}, "notes_on_the_results": {"notes": ["Spin–orbit coupling is added to the collinear state by second variation. In r²SCAN the spin moments within atomic spheres are La −0.10, Mn 3.91 μB.", "The easiest direction is a. Spins along b cost 0.0244 meV per magnetic atom more, and along c, the hardest, 0.2207. The barrier between the first two is K = 0.0230 MJ/m³, to within about 0.0077 from the k-points and how they are summed.", "In meV per magnetic atom, the energy along b less that along a is made of −0.0030 from spin–orbit coupling in second variation with smearing, +0.0010 from removing the smearing and +0.0263 from the dipolar fields between the atoms (without a sample's shape). Half the change in each element's spin–orbit energy is Ba −0.0067, La +0.0167, Mn −0.0183, Se +0.0083. That splits what two elements cause together equally between them, and would add up to the first part if second order were exact.", "Orbital moments are means over a site's atoms, projected on orthogonalised (Löwdin) atomic orbitals, in second variation, and positive where parallel to the atom's spin.", "The elements' parts nearly cancel, so second variation may be far off a self-consistent result.", "The dipolar part is summed over the spin density of the run without spin–orbit coupling. It leaves out each atom's field on itself, taking an atom to be all the points that lie nearest to it. With touching spheres as the atoms, it would be +0.0272 meV per magnetic atom, in place of +0.0263.", "In its projected form, r²SCAN sees the spin density only along the direction that is being tested, so a tilt of the spins away from that direction has no exchange field.", "The finest k-mesh has 864 points. The directions' energies are summed on it by tetrahedra, which have no smearing but converge more slowly with the k-mesh. The density, the spin and orbital moments and the elements' shares have a Gaussian smearing of 0.1 eV. The PAW data and the cutoff, of 528 eV, are the defaults of the DFT code.", "The remaining notes are on the crystal's structure and ground state.", "The magnetic order is undecided, since the lowest states are too close to rank with confidence."]}, "run_times": {"this_property": ["r²SCAN single point (12 atoms, 108 k-points, spin-polarised): 28 s on 8 vCPUs (Intel Xeon).", "NumPy and SciPy, dipolar sum over the spin density: 8 s on 8 vCPUs (Intel Xeon).", "r²SCAN single point with force-theorem magnetic anisotropy, continued from the converged state (12 atoms, 108 k-points, 864-point k-mesh for the non-self-consistent bands, spin-polarised): 3.8 min on 8 vCPUs (Intel Xeon).", "Together these used 35 vCPU-minutes."]}}